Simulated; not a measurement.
{"formula": "Y3RuGa3Si2", "space_group": "P-62m", "property": "electric field gradients and quadrupole couplings", "method": {"name": "r²SCAN", "program": "dft", "known_error": "In our tests on 74 crystals, 83 quadrupole couplings of various elements lay typically 10% from the measured ones, and within 25% four times in five, though small ones can be far off."}, "notes": ["The gradients are for atoms at rest. Vzz is the tensor's principal value of largest size. A coupling is the size of eQVzz/h, for the isotope's tabulated quadrupole moment Q (Stone, IAEA, INDC(NDS)-0833, 2021)."], "caution": "Some of these results are doubtful; see the notes after them.", "structure": {"cell": {"a": 6.882, "c": 4.226}, "sites": [["Y", "3f", 0.4164, 0, 0], ["Ru", "1a", 0, 0, 0], ["Ga", "3g", 0.7678, 0, 0.5], ["Si", "2d", "1/3", "2/3", 0.5]], "relaxed_in": "r²SCAN", "starting_structure": "a calculated one from the Alexandria database"}, "values": {"sites": {"Y": {"Vzz_1e21_V_per_m2": 2.46, "asymmetry": 0.24}, "Ru": {"Vzz_1e21_V_per_m2": 2.67, "asymmetry": 0.0, "isotope": "101Ru", "quadrupole_coupling_size_MHz": 29.7, "highest_NQR_line_MHz": 8.92}, "Ga": {"Vzz_1e21_V_per_m2": -11.3, "asymmetry": 0.27, "Vzz_axis": "along c", "isotope": "69Ga", "quadrupole_coupling_size_MHz": 46.9, "highest_NQR_line_MHz": 23.7}, "Si": {"Vzz_1e21_V_per_m2": -3.69, "asymmetry": 0.0}}}, "ground_state": {"method": "r²SCAN", "program": "dft", "energy_above_hull_meV_per_atom": 102, "magnetic_order": "none"}, "notes_on_the_results": {"notes": ["By Löwdin's projections, Ga's p orbital along the axis of Vzz holds 0.94 electrons, and the two across it 0.66 each on average. These counts move charge from anions to cations, so they compare only between sites with like neighbours, and to about 0.03 electron. In our tests such counts followed large changes of a gradient, but not always those of about 10%.", "At Y, Ru and Si, a coarser mesh of k-points may change the gradient by up to a quarter, or by 0.04 × 10²¹ V/m² where it is small."]}, "run_times": {"this_property": ["r²SCAN single point with electric field gradients (9 atoms, 2,736 k-points): 17 s on 16 vCPUs (AMD EPYC).", "r²SCAN single point with electric field gradients (9 atoms, 1,500 k-points): 42 s on 4 vCPUs (Intel Xeon).", "r²SCAN single point (9 atoms, 588 k-points): 19 s on 4 vCPUs (AMD EPYC).", "Together these used 8.6 vCPU-minutes."]}}